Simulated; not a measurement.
{"formula": "Fe2IrPt6", "space_group": "Fmmm", "property": "magnetic ground state among collinear orders", "method": {"name": "r²SCAN", "program": "dft", "known_error": "On metals of V to Ni other than oxides and halides in our tests, it told rightly whether a magnet has a net moment or is an antiferromagnet in 82 of 96, made strong magnets' net moments 14% too large on average, and gave moments to 13 of 22 that have no magnetic order. Its competing phases and elements may have used any of our builds. Put on one zero, their energies agreed within 0.13 meV per atom in nine of ten, but about one magnetic run in fifty ended in another state."}, "notes": ["The moments are spins alone, and a site's is that within a sphere whose radius is about 0.4 of its atom's shortest bond.", "A label such as Pt2 counts that element's sites, in the structure's order.", "The values with spin–orbit coupling rest on a further run, with no atom moved and the spins started along c. All the others leave it out.", "r²SCAN puts the magnetic metals Cr, Fe and Co too low in energy beside many of their compounds, so one that has been made can seem unstable, most of all where that element is among its competing phases.", "Plain r²SCAN's moments in the antiferromagnetic metals that we tested were about right where the measured ones are large, but 1 to 2 μB too high where those are about 2 μB or less. Plain r²SCAN also gives moments, small or large, to many metals that have no magnetic order."], "caution": "Some of these results are doubtful; see the notes after them.", "structure": {"cell": {"a": 3.876, "b": 11.634, "c": 11.666}, "sites": [["Fe", "8i", 0, 0, 0.342], ["Ir", "4a", 0, 0, 0], ["Pt", "8h", 0, 0.3362, 0], ["Pt", "16m", 0, 0.1572, 0.1696]], "relaxed_in": "r²SCAN", "starting_structure": "a calculated one from the Alexandria database"}, "values": {"magnetic_order": "antiferromagnetic", "kind_of_order_is_decided_in_this_method": true, "net_moment_μB_per_formula_unit": 0.0, "site_moments_μB": {"Fe": [3.48, -3.48], "Pt2": [0.26, -0.26]}, "with_spin_orbit": {"sizes_of_spin_moments_μB": {"Fe": 3.45, "Pt": {"from": 0.0, "to": 0.25}}}, "without_it_on_the_same_k_points": {"sizes_of_spin_moments_μB": {"Fe": 3.47, "Pt": {"from": 0.0, "to": 0.27}}}, "list_of_orders": [{"order": "the ground state's order (spins opposed in none of the Fe–Fe pairs at 2.87 Å, all at 3.76 Å and none at 6.09 Å)", "energy_meV_per_magnetic_atom": -21}, {"order": "spins opposed in all of the Fe–Fe pairs at 2.87 Å, all at 3.76 Å and all at 6.09 Å", "energy_meV_per_magnetic_atom": -9.8}, {"order": "spins opposed in none of the Fe–Fe pairs at 2.87 Å, all at 3.76 Å and all at 6.09 Å", "energy_meV_per_magnetic_atom": -4.0}, {"order": "parallel spins", "energy_meV_per_magnetic_atom": 0}]}, "ground_state": {"method": "r²SCAN", "program": "dft", "energy_above_hull_meV_per_atom": 40}, "notes_on_the_results": {"notes": ["By their coarse meshes of k-points, the list's energies can be several meV off.", "Spins are parallel out to 2.89 Å, and opposed in all of the Fe–Fe pairs at 3.69 Å and in none at 3.88 Å. The spins form (001) layers 2.1 to 3.7 Å apart, two up and two down.", "This is the lowest state found from 12 collinear starts. The list's distances and energies, per Fe, are from rougher runs with fewer k-points, on the structure relaxed from parallel spins. With the two compared states relaxed and with the full k-points, this state lies 29 meV per Fe below parallel spins. The list leaves out further states, from +8.2 up."]}}